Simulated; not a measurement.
{"formula": "Y2SiTe", "space_group": "R-3m", "property": "optical response and colour of a metal", "method": {"name": "r²SCAN+rVV10", "program": "dft", "known_error": "In our tests on 21 metals, its reflectance near 633 nm missed the measured one by 4 percentage points in the median, but by 19 to 28 in copper, TiN and AuAl₂, and in an earlier test by 38 in VN."}, "notes": ["The spectrum is that of independent particles, without local fields or spin–orbit coupling. The free electrons' damping isn't calculated, but taken as 0.1 eV. The transitions between bands are smeared by 0.1 eV, and their lifetimes, which would smooth peaks and dips, are left out.", "A reflectance is a flat surface's at normal incidence, and the colour is that of its mirror reflection in daylight. They and ε are means over polarisations. The film is free-standing and has that mean ε, and the sunlight is AM1.5G. The sphere is far smaller than the wavelength, and a value for a range is a mean over photon energy.", "The lowest plasmon is taken as the first energy at which ε₁ rises through zero with an ε₂ under 2, or under 5 if that zero is sharp. The strongest peak of energy loss can lie far higher. Over 8 eV ε₁ often grazes zero, so the plasmon can be many eV wide, and another zero could have counted. Its energy hasn't been tested against measurement."], "structure": {"cell": {"a": 4.216, "c": 21.255}, "sites": [["Y", "6c", 0, 0, 0.2604], ["Si", "3a", 0, 0, 0], ["Te", "3b", 0, 0, 0.5]], "relaxed_in": "r²SCAN+rVV10", "starting_structure": "a calculated one from the Alexandria database"}, "values": {"unscreened_plasma_energy_of_free_electrons_eV": 1.92, "least_unscreened_plasma_energy_over_polarisations_eV": 1.74, "polarisation_of_plasmon_and_onset": "across c", "lowest_plasmon_eV": 15.22, "interband_onset_eV": null, "reflectance_percent": {"450 nm": 33, "550 nm": 35, "633 nm": 39, "650 nm": 39}, "permittivity_at_633_nm": {"ε1": 5.4, "ε2": 11}, "interband_ε2": {"0.5 eV": 11, "0.75 eV": 11, "1 eV": 13, "1.25 eV": 15, "1.5 eV": 14, "2 eV": 11, "3 eV": 8.8, "5 eV": 10}, "colour_CIELAB": {"L*": 66, "a*": 2, "b*": 3, "C*": 4}, "sunlight_absorbed_by_an_opaque_piece_percent": 61, "daylight_through_a_10_nm_film_percent": 41, "width_of_hyperbolic_range_eV": 0.0, "absorption_of_a_small_sphere_in_water_um2_per_um3": {"400 to 700 nm": 15, "700 to 1350 nm": 5.8}, "mean_interband_ε2_from_800_to_2500_nm": 13}, "ground_state": {"method": "r²SCAN+rVV10", "program": "dft", "energy_above_hull_meV_per_atom": 17, "magnetic_order": "none"}, "notes_on_the_results": {"notes": ["The free electrons' plasma energy is 1.92 eV (2.0 across c and 1.7 along c). The plasmon is given for light polarised across c, where the crystal conducts best. That polarisation's ε₁ first rises through zero at 0.36 eV, but with an ε₂ of 17 that is too damped to count as a plasmon. The lowest zero that is sharp, or has little loss, is the plasmon at 15.22 eV.", "Up to 8 eV, the mean ε₂ of the transitions between bands has local peaks of 15 at 1.4 eV and 10 at 5.0 eV. For light polarised across c, the ε₂ of the transitions between bands is already over 1 at 0.3 eV, the lowest energy that is looked at, so no onset is given. A clear window, in which it stays under 1 just above the plasmon, is looked for only where the plasmon lies under 5 eV.", "The absorption of a small sphere of it in water has no strong, clear peak between 0.5 and 5 eV, but rises to 40 μm² per μm³ by 5 eV. The sphere's plasmon needs ε₁ near −3.5 and a small ε₂.", "From 5.31 eV to 6.35 eV, ε₁ is negative for one polarisation and positive for another. But to count as hyperbolic it has to be larger in size than ε₂ in both, and no such range is 0.05 eV wide. Within that stretch it comes nearest at 5.96 eV, where ε is −1.3 + 6.8i across c and 0.42 + 6.8i along c."]}, "run_times": {"this_property": ["r²SCAN+rVV10 single point with independent-particle optics (4 atoms, 500 k-points, 63 bands, k·p interpolation between the k-points): 26 s on 4 vCPUs (AMD EPYC)."]}}